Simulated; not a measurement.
{"formula": "Ti5Pt3", "space_group": "P6_3/mcm", "property": "electric field gradients and quadrupole couplings", "method": {"name": "r²SCAN", "program": "dft", "known_error": "These runs use the DFT code's usual PAW data, as the ground state did."}, "notes": ["The gradients are for atoms at rest. Vzz is the tensor's principal value of largest size. A coupling is the size of eQVzz/h, for the isotope's tabulated quadrupole moment Q (Stone, IAEA, INDC(NDS)-0833, 2021). A site's number counts its element's sites in the structure's order.", "Spin–orbit coupling is left out, which can move the gradients at and beside Pt. In our tests it moved some heavy elements' by next to nothing, and Bi's in Bi₂Se₃ by over half.", "We haven't compared a gradient at Pt with measurement, so the known error doesn't cover it."], "caution": "Some of these results are doubtful; see the notes after them.", "values": {"sites": {"Ti1": {"Vzz_1e21_V_per_m2": 4.09, "asymmetry": 0.0, "isotope": "49Ti", "quadrupole_coupling_size_MHz": 24.4, "highest_NQR_line_MHz": 5.23}, "Ti2": {"Vzz_1e21_V_per_m2": -2.19, "asymmetry": 0.03, "isotope": "49Ti", "quadrupole_coupling_size_MHz": 13.1, "highest_NQR_line_MHz": 2.8}, "Pt": {"Vzz_1e21_V_per_m2": 9.09, "asymmetry": 0.14, "Vzz_axis": "along c"}}}, "structure": {"cell": {"a": 7.792, "c": 4.969}, "sites": [["Ti", "4d", "1/3", "2/3", 0], ["Ti", "6g", 0.2431, 0, 0.25], ["Pt", "6g", 0.6021, 0, 0.25]], "relaxed_in": "r²SCAN", "starting_structure": "a guess, made by putting other elements into another crystal's structure, and relaxing or resizing it with learned potentials"}, "ground_state": {"method": "r²SCAN", "program": "dft", "energy_above_hull_meV_per_atom": 14, "magnetic_order": "antiferromagnetic"}, "notes_on_the_results": {"notes": ["By Löwdin's projections in the DFT code, Pt's d orbitals hold 8.85 electrons, and dxy + dx²−y² − (dxz + dyz)/2 − dz² is −0.02, with z along the axis of Vzz. These counts move charge from anions to cations, so they compare only between sites with like neighbours, and to about 0.03 electron. A positive imbalance makes Vzz more positive, but uneven p orbitals, which aren't counted, often outweigh it.", "The gradient at Pt is what is left of large parts that cancel.", "At Ti1 and Ti2, a coarser mesh of k-points may change the gradient by up to a quarter, or by 0.04 × 10²¹ V/m² where it is small.", "The gradients are those of the magnetic state, whose order, uneven filling of the orbitals or slight distortion can give a site a gradient or an asymmetry that the structure's symmetry forbids. Where it makes a site's atoms differ, the largest is given. Vzz runs from +8.49 to +9.09 at Pt. An NQR line leaves out the hyperfine field of that order, which would split it.", "The remaining notes are on the crystal's structure and ground state.", "The crystal lies 14 meV per atom above another structure of this formula, one built by analogy with a form of Ti₅VPt₂, in space group P-4m2.", "Only some starts reach its moments, and DFT often gives such a metal moments that the real one lacks, so this one's may not be real."]}, "run_times": {"this_property": ["r²SCAN single point with electric field gradients (32 atoms, 294 k-points, spin-polarised): 4.3 min on 16 vCPUs (Intel Xeon).", "r²SCAN single point with electric field gradients on a coarser k-mesh as a check (32 atoms, 135 k-points, spin-polarised): 11 min on 4 vCPUs (Intel Xeon).", "r²SCAN single point (32 atoms, 245 k-points, spin-polarised): 8.5 min on 16 vCPUs (Intel Xeon).", "Together these used 4.2 vCPU-hours."]}}